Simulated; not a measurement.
{"formula": "BaAgP", "space_group": "P2_13", "property": "refractive index and optical absorption", "method": {"name": "r²SCAN+rVV10 by independent particles, moved to HSE06's gap, without excitons, local fields, phonons or spin–orbit coupling", "program": "dft", "known_error": "In our tests on 54 crystals with direct gaps over 1.2 eV, it missed the refractive index measured below the gap by 3% on average, while Abbe numbers were about a quarter too high, and absorption near the edge was often only half the measured."}, "notes": ["The onsets share the error of HSE06's gap. In our tests on 80 compounds of Cu or Ag, HSE06 missed the measured gap by 0.35 eV on average, and was usually too narrow.", "Coordinates of k are in the reciprocal axes of the conventional cell."], "caution": "Some of these results are doubtful; see the notes after them.", "structure": {"cell": {"a": 6.825}, "sites": [["Ba", "4a", 0.0864, 0.0864, 0.0864], ["Ag", "4a", 0.3992, 0.3992, 0.3992], ["P", "4a", 0.8116, 0.8116, 0.8116]], "relaxed_in": "r²SCAN+rVV10", "starting_structure": "a calculated one from the Alexandria database"}, "values": {"refractive_index_at_long_wavelengths": 3.24, "electronic_permittivity": 10.5, "refractive_index_at_589_nm": 3.37, "abbe_number": null, "onset_of_direct_absorption_at_1_per_μm_eV": 1.75, "onset_above_band_gap_eV": 0.29, "onset_of_direct_absorption_at_10_per_μm_eV": 1.79, "direct_absorption_at_589_nm_per_μm": 30, "efficiency_of_an_ideal_solar_cell_0.5_μm_thick_by_direct_absorption_percent": 22.3}, "ground_state": {"method": "r²SCAN+rVV10", "program": "dft", "energy_above_hull_meV_per_atom": 58, "magnetic_order": "none"}, "notes_on_the_results": {"notes": ["Every transition is moved up by 0.41 eV, which makes the least direct gap 1.75 eV, as in HSE06. The band gap in HSE06 is 1.46 eV, and without phonons nothing is absorbed between the two.", "The transition across r²SCAN+rVV10's least direct gap, at a point near k = (0.47, 0, 0.02), is weak: its Kane energy 2|p|²/m is 0.84 eV, as a mean over polarisations. That is summed over the 2 transitions within about 0.03 eV of the lowest. The first transition at that point whose mean Kane energy is 1 eV or more lies 1.15 eV higher. But absorption is strong just above that gap, so the transition across the least direct gap doesn't describe the edge.", "Up to 9 eV, the mean ε₂, smoothed by 0.1 eV, has peaks of 11 at 2.0 eV, 13 at 2.8 eV and 14 at 3.7 eV.", "Light of 589 nm lies above the direct gap, so the index there is the real part of a complex one, which we haven't tested and which can change fast with the wavelength. The index doesn't rise from 656 nm to 486, where it is 4.49 and 3.73, so it has no Abbe number.", "Sunlight (AM1.5G) offers 30.4 mA/cm² above the band gap of 1.46 eV, of which a film 500 nm thick on a mirror, with no reflection at its front, absorbs 21.0 by direct transitions. With only the radiative loss of a perfect absorber with that gap, a film's efficiency would be 22.3%.", "The remaining notes are on the crystal's structure and ground state.", "The crystal lies 58 meV per atom above another structure of this formula, a measured one (COD 7209317) in space group P6_3/mmc.", "At its size, the gap in r²SCAN+rVV10 is typically 20 to 40% too narrow, by our tests, and can be under half the real one."]}, "run_times": {"this_property": ["HSE06 single point with band energies, 2 runs (12 atoms, 54 k-points): 12 s (bands at 1 k-point) and 22 s (bands at 5 k-points) on 16 vCPUs (AMD EPYC).", "r²SCAN+rVV10 single point with independent-particle optics (12 atoms, 54 k-points, 146 bands, k·p interpolation between the k-points): 56 s on 4 vCPUs (Intel Xeon).", "r²SCAN+rVV10 single point with independent-particle optics (12 atoms, 54 k-points, 1 k-point for the optics, 39 empty bands): 34 s on 4 vCPUs (Intel Xeon).", "Together these used 15 vCPU-minutes."]}}